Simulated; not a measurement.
{"formula": "Ba3Gd2P4S16", "space_group": "Pbcn", "property": "a calculation that gave no result", "of": "relaxed structure and ground state", "method": {"name": "r²SCAN", "program": "ABINIT 10.8.3", "in_general": "The crystal is relaxed with density functional theory in ABINIT, a plane-wave PAW code, using r²SCAN, a meta-GGA functional, with spin. DFT starts from a learned potential's guess (PET-MAD or PET-OMat) where that lies near the starting structure, and from the starting structure too where the guess goes far. A few collinear magnetic orders are tried wherever a moment survives, and the relaxation keeps the starting symmetry unless such an order lowers it. All this is at 0 K, for perfectly ordered crystals, without zero-point energy, spin–orbit coupling, a Hubbard U or long-range dispersion forces. ABINIT's PAW files are the JTH set, which was made with PBE."}, "notes": ["Its times may leave out other runs that it had begun."], "structure": {"relaxed_in": null, "starting_structure": "a measured one from the Crystallography Open Database", "before_relaxation": {"space_group": "Pbcn", "cell": {"a": 19.127, "b": 10.28, "c": 12.648}, "sites": [["Ba", "4c", 0, 0.1196, 0.25], ["Ba", "8d", 0.2279, 0.2108, 0.6111], ["Gd", "8d", 0.0737, 0.3714, 0.8871], ["P", "8d", 0.1032, 0.4957, 0.1396], ["P", "8d", 0.131, 0.0597, 0.9517], ["S", "8d", 0.0167, 0.3871, 0.1005], ["S", "8d", 0.032, 0.1165, 0.9139], ["S", "8d", 0.0699, 0.3188, 0.6674], ["S", "8d", 0.1464, 0.0685, 0.1126], ["S", "8d", 0.1505, 0.1185, 0.3946], ["S", "8d", 0.1529, 0.4325, 0.2688], ["S", "8d", 0.1688, 0.4931, 0.5148], ["S", "8d", 0.193, 0.205, 0.8859]]}}, "notes_on_the_results": {"notes": ["It was stopped before it finished."]}, "run_times": {"this_calculation": ["The learned potential PET-OMat, first guess at the structure, which DFT may not use (100 atoms): 11 s on 4 vCPUs (AMD EPYC).", "ABINIT, r²SCAN single point, unfinished (100 atoms, 4 k-points, spin-polarised, light settings): 8.0 h on 32 vCPUs (AMD EPYC).", "Together these used 256 vCPU-hours."]}}